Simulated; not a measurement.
{"formula": "BaCu2SnSe4", "space_group": "Ama2", "property": "Seebeck coefficient against doping and temperature", "of": {"carriers": "holes"}, "method": {"name": "Boltzmann equation at a constant relaxation time, on r²SCAN's bands with spin–orbit coupling and without rVV10", "program": "The DFT code and BoltzTraP2 26.3.1", "known_error": "In our tests on 18 doped crystals with gaps under 1 eV in r²SCAN, it missed 76 measured coefficients by 24 μV/K in the median, and nine in ten by under 100. Our checks add no k-points between the lines that a note describes, so a value can occasionally be off by several times what they show, above all where many bands cross near an edge, as in a supercell."}, "notes": ["Each mass is that of one parabolic band with as many holes and the same conductivity or Seebeck coefficient. Those are of the holes alone, and count the undoped crystal's own among them.", "The values without an axis are for grains of all orientations side by side.", "While one sign of carrier conducts, the coefficient depends on how the relaxation time changes with energy, and not on its length. The second set of values has scattering in proportion to the density of states, which in doped crystals missed measurements by more, nearly always falling short, and sometimes had the wrong sign.", "The highest power factor is sought among the dopings of 10¹⁷ to 10²¹ per cm³ that give the coefficient the carriers' own sign, and leave the Fermi level within 0.5 eV of the gap.", "Doping only moves the Fermi level in the static crystal's bands, which is crude at 10²¹ per cm³. Phonon drag and polarons are left out, and whether the crystal can be so doped or so heated isn't calculated.", "The remaining notes are on the crystal's structure and ground state.", "r²SCAN+rVV10 puts Cu's and Ag's filled d levels too high, so such a compound's gap is typically 0.6 to 1.1 eV too narrow, and can close."], "caution": "Some of these results are doubtful; see the notes after them.", "structure": {"cell": {"a": 11.031, "b": 11.232, "c": 6.745}, "sites": [["Ba", "4a", 0, 0, 0], ["Cu", "8c", 0.1297, 0.2201, 0.404], ["Sn", "4b", 0.25, 0.3514, 0.9044], ["Se", "4b", 0.25, 0.062, 0.253], ["Se", "4b", 0.25, 0.3901, 0.2763], ["Se", "8c", 0.0693, 0.2443, 0.7461]], "relaxed_in": "r²SCAN+rVV10", "starting_structure": "a measured one from the Crystallography Open Database"}, "values": {"net_doping_per_cm3": [1e+18, 1e+19, 1e+20, 1e+21], "seebeck_coefficient_microvolt_per_K": {"300 K": [631, 433, 241, 90], "600 K": [715, 526, 329, 147], "900 K": [-110, 507, 371, 179]}, "seebeck_coefficient_with_scattering_by_density_of_states_microvolt_per_K": {"300 K": [572, 374, 183, 46], "600 K": [351, 463, 271, 98], "900 K": [-443, -177, 304, 136]}, "seebeck_coefficient_by_axis_microvolt_per_K": {"a": {"300 K": [619, 421, 230, 73], "600 K": [701, 508, 311, 128], "900 K": [31, 513, 354, 163]}, "b": {"300 K": [621, 423, 226, 76], "600 K": [703, 517, 322, 151], "900 K": [-133, 508, 381, 197]}, "c": {"300 K": [688, 490, 296, 128], "600 K": [751, 571, 373, 175], "900 K": [-239, 498, 397, 197]}}, "conductivity_over_relaxation_time_1e18_per_ohm_m_s": {"300 K": [0.019, 0.19, 1.9, 15], "600 K": [0.015, 0.15, 1.5, 13], "900 K": [0.056, 0.13, 1.2, 11]}, "conductivity_over_relaxation_time_by_axis_1e18_per_ohm_m_s": {"a": {"300 K": [0.039, 0.39, 3.7, 26], "600 K": [0.027, 0.27, 2.6, 21], "900 K": [0.07, 0.21, 2.0, 17]}, "b": {"300 K": [0.0086, 0.086, 0.84, 5.2], "600 K": [0.0062, 0.061, 0.6, 4.9], "900 K": [0.025, 0.053, 0.49, 4.4]}, "c": {"300 K": [0.0097, 0.098, 1.0, 13], "600 K": [0.012, 0.12, 1.2, 13], "900 K": [0.073, 0.12, 1.1, 11]}}, "undoped_seebeck_coefficient_microvolt_per_K": {"600 K": -488, "900 K": -303}, "undoped_seebeck_coefficient_with_scattering_by_density_of_states_microvolt_per_K": {"600 K": -636, "900 K": -417}, "undoped_seebeck_coefficient_by_axis_microvolt_per_K": {"a": {"600 K": -322, "900 K": -201}, "b": {"600 K": -526, "900 K": -306}, "c": {"600 K": -601, "900 K": -385}}, "undoped_conductivity_over_relaxation_time_1e18_per_ohm_m_s": {"600 K": 0.003, "900 K": 0.068}, "undoped_conductivity_over_relaxation_time_by_axis_1e18_per_ohm_m_s": {"a": {"600 K": 0.0033, "900 K": 0.078}, "b": {"600 K": 0.0016, "900 K": 0.031}, "c": {"600 K": 0.0043, "900 K": 0.095}}, "undoped_carriers_of_each_sign_per_cm3": {"600 K": 3e+16, "900 K": 1.1e+18}, "fermi_level_below_the_valence_band_top_eV": {"300 K": [-0.13, -0.07, 0.0, 0.1], "600 K": [-0.31, -0.2, -0.07, 0.07], "900 K": [-0.49, -0.35, -0.17, 0.03]}, "conductivity_mass_in_electron_masses": {"300 K": [1.5, 1.5, 1.5, 1.9], "600 K": [1.9, 1.9, 1.9, 2.2], "900 K": [2.3, 2.3, 2.3, 2.6]}, "seebeck_mass_in_electron_masses": {"300 K": [2.9, 2.9, 2.9, 3.2], "600 K": [3.0, 3.0, 3.0, 3.0], "900 K": [2.8, 2.8, 2.8, 2.7]}, "highest_power_factor_over_relaxation_time_1e10_W_per_m_K2_s": {"300 K": 13, "600 K": 28, "900 K": 35}, "doping_at_that_power_factor_per_cm3": {"300 K": 4e+20, "600 K": 8e+20, "900 K": 1e+21}, "seebeck_coefficient_at_that_power_factor_microvolt_per_K": {"300 K": 146, "600 K": 166, "900 K": 182}, "gap_of_these_bands_eV": 0.8}, "ground_state": {"method": "r²SCAN+rVV10", "program": "dft", "energy_above_hull_meV_per_atom": 4, "magnetic_order": "none"}, "notes_on_the_results": {"notes": ["The undoped crystal's own electrons and holes change the coefficient by 10 μV/K or more up to 10¹⁹ per cm³ at 900 K, and the second set's often at heavier doping and lower temperature too. Those values, of which some even have their sign reversed, hang on the gap, and on giving electrons and holes the same relaxation time. r²SCAN usually makes a gap too narrow.", "The bands have a gap of 0.80 eV, against a gap of 0.80 eV without spin–orbit coupling.", "Within 0.3 eV of their top, the valence bands have maxima at the zone-boundary point k = (0, 1, 0) (one valley), at Γ (one valley, 0.01 eV lower), at Γ (one valley, 0.08 eV lower), at Γ (one valley, 0.12 eV lower) and further off at other points. Here k is in the reciprocal axes of the conventional cell. Valleys with a barrier of under 15 meV between them count as one. Where two bands cross, the interpolation can make the crossing look like a valley.", "The sums count the calculated bands' states within 1.2 eV of the band edges, with BoltzTraP2's limit on the Fermi function's argument (fd._FD_XMAX) set to 60. For the second set, our script finds the mean squared velocity at each energy in bins of 0.005 meV, on up to eight randomly shifted k-meshes.", "BoltzTraP2 interpolated the bands from 496 k-points that symmetry leaves distinct, and misses further points near the edges by about 1 meV. The crystal's lattice planes lie up to 11.0 Å apart, so each k-point near a band edge was put on a line of 12 across the zone, at right angles to those planes. As a check, the sums were repeated with lines of half as many, and with a Fourier series that is smoother from one line to the next, each time with other random shifts. That changes the given tables of Seebeck coefficients and conductivities by 3% or less, with a coefficient's size taken as at least 86 μV/K and at most 500.", "The undoped values hang on the gap, and the coefficient above all on the assumption that electrons and holes have the same relaxation time. At 600 K they hold only for a perfect crystal, since a real one's defects can outnumber so few carriers. At 300 K so few carriers cross the gap that they aren't given."]}, "run_times": {"this_property": ["r²SCAN single point, 2 runs (16 atoms): 36 s (24 k-points) and 51 s (108 k-points) on 4 vCPUs (AMD EPYC).", "r²SCAN single point with band energies (16 atoms, 75 k-points, bands at 71 k-points): 38 s on 16 vCPUs (AMD EPYC).", "r²SCAN single point with band energies (16 atoms, 75 k-points, bands at 8 k-points): 49 s on 4 vCPUs (AMD EPYC).", "r²SCAN+SOC single point with band energies, 4 runs (16 atoms, 48 k-points): from 34 s (bands at 4 k-points) to 2.4 min (bands at 122 k-points) on 16 vCPUs (AMD EPYC), summing to 5.5 min.", "r²SCAN+SOC single point with band energies, 2 runs (16 atoms, 48 k-points, bands at 158 k-points): 4.8 to 6.6 min each on 16 vCPUs (Intel Xeon).", "BoltzTraP2, band interpolation and Boltzmann transport, 3 runs (16 atoms, 20 bands): from 20 s (496 irreducible k-points) to 28 s (374 irreducible k-points) on 4 vCPUs (AMD EPYC), summing to 76 s.", "BoltzTraP2, band interpolation and search for valleys (16 atoms, 20 bands, 186 irreducible k-points): 11 s on 4 vCPUs (AMD EPYC).", "Together these used 4.9 vCPU-hours."]}}